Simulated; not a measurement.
{"series": "on α-cristobalite SiO₂(101) with 4.9 single silanols per nm²: first YCp₃ binds at O–H and loses Cp as CpH; then H₂O replaces the grafted group's Cp with OH, releasing CpH (twice); and in this step MCl₄ binds at the grafted group's O–H and loses Cl as HCl", "what_changes": "the central atom M", "about": "These values are gathered from the members' own records, and the series may have further members that aren't given here. A pair of members is compared in the methods that have both. The methods disagree on it if two put it in opposite orders, each by more than any stated margin, and it's otherwise too close to tell if one is within that margin. Signs are counted likewise. A percentage is null where the mean size is within the margin. Agreement between methods doesn't show that they're right.", "quantities": [{"quantity": "the barrier from the lowest earlier minimum on the surface to the saddle, in eV", "methods_and_checks": [{"for": ["Si", "Ti"], "about": "Plane-wave PAW DFT on slabs in VASP 6.6.1, with no zero-point terms. A learned potential proposed the structures, r²SCAN+rVV10 converged them, and any other method is a single point on those. This sort of step missed our check against measurements. Against 4 measured apparent activation energies, of silanes with silica's OH and of water with Al–CH₃, with zero-point terms added, r²SCAN+rVV10 was off by 0.27 eV on average (31% of their mean size), and too low in 2. On the same structures the error was 0.26 eV (30%) in HSE06-D3(BJ), 0.28 eV (33%) in rev-vdW-DF2, 0.48 eV (56%) in RPBE. Of 5 differences over 0.3 eV between those cases, r²SCAN+rVV10 had the right sign in 3, and was off by 0.45 eV (55%) on average. One reference was measured in supercritical CO₂, and one is our slope through two measured rates. No barrier of a metal precursor, or on a nitride, was checked. As a rough test of energies, one molecule's ligand exchanges in r²SCAN+rVV10 released this share of a whole cycle's measured heat, which includes the film's condensation: 72% for Al₂O₃. These checks, and any counts of repeated searches, are from calculations in our DFT code, another code. On our DFT code's structures for 81 cases, VASP's barriers and energies differed from that code's by a mean 0.016 eV in r²SCAN+rVV10 (1.4% of their mean size), by 0.009 eV or less in HSE06-D3(BJ) and RPBE (under 1%), and by 0.031 eV in rev-vdW-DF2 (3%). In the 38 quickest of 64 cases that were repeated whole, r²SCAN+rVV10's values differed by a median 0.013 eV (1%). But three of those searches ended with another path or site, and had values up to fourfold, or 1.5 eV, apart. RPBE has no dispersion term, so can put a state that dispersion binds, as it does a large adsorbed molecule, far too high. The methods' agreement is therefore also counted without it."}, {"for": ["Zr"], "about": "Plane-wave PAW DFT on slabs in VASP 6.6.1, with no zero-point terms. A learned potential proposed the structures, r²SCAN+rVV10 converged them, and any other method is a single point on those. This sort of step missed our check against measurements. Against 4 measured apparent activation energies, of silanes with silica's OH and of water with Al–CH₃, with zero-point terms added, r²SCAN+rVV10 was off by 0.27 eV on average (31% of their mean size), and too low in 2. On the same structures the error was 0.26 eV (30%) in HSE06-D3(BJ), 0.28 eV (33%) in rev-vdW-DF2, 0.48 eV (56%) in RPBE. Of 5 differences over 0.3 eV between those cases, r²SCAN+rVV10 had the right sign in 3, and was off by 0.45 eV (55%) on average. One reference was measured in supercritical CO₂, and one is our slope through two measured rates. No barrier of a metal precursor, or on a nitride, was checked. As a rough test of energies, one molecule's ligand exchanges in r²SCAN+rVV10 released this share of a whole cycle's measured heat, which includes the film's condensation: 72% for Al₂O₃. These checks, and any counts of repeated searches, are from calculations in our DFT code, another code. On our DFT code's structures for 81 cases, VASP's barriers and energies differed from that code's by a mean 0.016 eV in r²SCAN+rVV10 (1.4% of their mean size), by 0.009 eV or less in HSE06-D3(BJ) and RPBE (under 1%), and by 0.031 eV in rev-vdW-DF2 (3%). In the 38 quickest of 64 cases that were repeated whole, r²SCAN+rVV10's values differed by a median 0.013 eV (1%). But three of those searches ended with another path or site, and had values up to fourfold, or 1.5 eV, apart. RPBE has no dispersion term, so can put a state that dispersion binds, as it does a large adsorbed molecule, far too high. The methods' agreement is therefore also counted without it. A value “on a cluster” is a hybrid's on the slab, corrected to the named method on a cluster that is cut from it, and so isn't independent of that hybrid's."}], "members": [{"member": "Si", "note": "Its value was withheld."}, {"member": "Ti", "note": "Its own record lists a doubt. A ligand on its prepared surface had gained or lost an atom.", "r²SCAN+rVV10": 0.85, "HSE06-D3(BJ)": 0.87, "rev-vdW-DF2": 0.74, "RPBE": 0.54}, {"member": "Zr", "note": "Its own record lists a doubt. A ligand on its prepared surface had gained or lost an atom. Its largest rise ends at a product far above its lowest. In such a lowest product the bridging O usually keeps an H, and the graft can gain a further bond to the surface, which the value includes.", "r²SCAN+rVV10": 1.22, "HSE06-D3(BJ)": 1.22, "rev-vdW-DF2": 1.09, "RPBE": 1.1, "ωB97M-V on a cluster": 1.4}], "agreement": {"margin": 0.03, "all methods but RPBE and ωB97M-V on a cluster": {"on_each_member's_sign": {"agree": 2, "disagree": 0}, "on_each_pair's_order": {"agree": 1, "disagree": 0}}, "all methods": {"on_each_member's_sign": {"agree": 2, "disagree": 0}, "on_each_pair's_order": {"agree": 1, "disagree": 0}}, "HSE06-D3(BJ) against r²SCAN+rVV10": {"on_each_member's_sign": {"agree": 2, "disagree": 0}, "on_each_pair's_order": {"agree": 1, "disagree": 0}, "mean_difference": 0.01, "mean_absolute_difference_as_percent_of_the_mean_size": 1.0, "mean_absolute_difference_in_changes_between_members_as_percent_of_their_mean_size": 5.4}, "rev-vdW-DF2 against r²SCAN+rVV10": {"on_each_member's_sign": {"agree": 2, "disagree": 0}, "on_each_pair's_order": {"agree": 1, "disagree": 0}, "mean_difference": -0.12, "mean_absolute_difference_as_percent_of_the_mean_size": 11.6, "mean_absolute_difference_in_changes_between_members_as_percent_of_their_mean_size": 5.4}, "RPBE against r²SCAN+rVV10": {"on_each_member's_sign": {"agree": 2, "disagree": 0}, "on_each_pair's_order": {"agree": 1, "disagree": 0}, "mean_difference": -0.215, "mean_absolute_difference_as_percent_of_the_mean_size": 20.8, "mean_absolute_difference_in_changes_between_members_as_percent_of_their_mean_size": 51.4}}}, {"quantity": "the largest rise on the whole way from the reactants to the products, any desorption included, in eV", "methods_and_checks": [{"for": ["Si", "Ti"], "about": "Plane-wave PAW DFT on slabs in VASP 6.6.1, with no zero-point terms. A learned potential proposed the structures, r²SCAN+rVV10 converged them, and any other method is a single point on those. This sort of step missed our check against measurements. Against 4 measured apparent activation energies, of silanes with silica's OH and of water with Al–CH₃, with zero-point terms added, r²SCAN+rVV10 was off by 0.27 eV on average (31% of their mean size), and too low in 2. On the same structures the error was 0.26 eV (30%) in HSE06-D3(BJ), 0.28 eV (33%) in rev-vdW-DF2, 0.48 eV (56%) in RPBE. Of 5 differences over 0.3 eV between those cases, r²SCAN+rVV10 had the right sign in 3, and was off by 0.45 eV (55%) on average. One reference was measured in supercritical CO₂, and one is our slope through two measured rates. No barrier of a metal precursor, or on a nitride, was checked. As a rough test of energies, one molecule's ligand exchanges in r²SCAN+rVV10 released this share of a whole cycle's measured heat, which includes the film's condensation: 72% for Al₂O₃. These checks, and any counts of repeated searches, are from calculations in our DFT code, another code. On our DFT code's structures for 81 cases, VASP's barriers and energies differed from that code's by a mean 0.016 eV in r²SCAN+rVV10 (1.4% of their mean size), by 0.009 eV or less in HSE06-D3(BJ) and RPBE (under 1%), and by 0.031 eV in rev-vdW-DF2 (3%). In the 38 quickest of 64 cases that were repeated whole, r²SCAN+rVV10's values differed by a median 0.013 eV (1%). But three of those searches ended with another path or site, and had values up to fourfold, or 1.5 eV, apart. RPBE has no dispersion term, so can put a state that dispersion binds, as it does a large adsorbed molecule, far too high. The methods' agreement is therefore also counted without it."}, {"for": ["Zr"], "about": "Plane-wave PAW DFT on slabs in VASP 6.6.1, with no zero-point terms. A learned potential proposed the structures, r²SCAN+rVV10 converged them, and any other method is a single point on those. This sort of step missed our check against measurements. Against 4 measured apparent activation energies, of silanes with silica's OH and of water with Al–CH₃, with zero-point terms added, r²SCAN+rVV10 was off by 0.27 eV on average (31% of their mean size), and too low in 2. On the same structures the error was 0.26 eV (30%) in HSE06-D3(BJ), 0.28 eV (33%) in rev-vdW-DF2, 0.48 eV (56%) in RPBE. Of 5 differences over 0.3 eV between those cases, r²SCAN+rVV10 had the right sign in 3, and was off by 0.45 eV (55%) on average. One reference was measured in supercritical CO₂, and one is our slope through two measured rates. No barrier of a metal precursor, or on a nitride, was checked. As a rough test of energies, one molecule's ligand exchanges in r²SCAN+rVV10 released this share of a whole cycle's measured heat, which includes the film's condensation: 72% for Al₂O₃. These checks, and any counts of repeated searches, are from calculations in our DFT code, another code. On our DFT code's structures for 81 cases, VASP's barriers and energies differed from that code's by a mean 0.016 eV in r²SCAN+rVV10 (1.4% of their mean size), by 0.009 eV or less in HSE06-D3(BJ) and RPBE (under 1%), and by 0.031 eV in rev-vdW-DF2 (3%). In the 38 quickest of 64 cases that were repeated whole, r²SCAN+rVV10's values differed by a median 0.013 eV (1%). But three of those searches ended with another path or site, and had values up to fourfold, or 1.5 eV, apart. RPBE has no dispersion term, so can put a state that dispersion binds, as it does a large adsorbed molecule, far too high. The methods' agreement is therefore also counted without it. A value “on a cluster” is a hybrid's on the slab, corrected to the named method on a cluster that is cut from it, and so isn't independent of that hybrid's."}], "members": [{"member": "Si", "note": "Its value was withheld."}, {"member": "Ti", "note": "Its own record lists a doubt. A ligand on its prepared surface had gained or lost an atom.", "r²SCAN+rVV10": 1.03, "HSE06-D3(BJ)": 0.96, "rev-vdW-DF2": 0.9, "RPBE": 0.54}, {"member": "Zr", "note": "Its own record lists a doubt. A ligand on its prepared surface had gained or lost an atom. Its largest rise ends at a product far above its lowest. In such a lowest product the bridging O usually keeps an H, and the graft can gain a further bond to the surface, which the value includes.", "r²SCAN+rVV10": 1.83, "HSE06-D3(BJ)": 1.84, "rev-vdW-DF2": 1.66, "RPBE": 1.23, "ωB97M-V on a cluster": 1.84}], "agreement": {"margin": 0.03, "all methods but RPBE and ωB97M-V on a cluster": {"on_each_member's_sign": {"agree": 2, "disagree": 0}, "on_each_pair's_order": {"agree": 1, "disagree": 0}}, "all methods": {"on_each_member's_sign": {"agree": 2, "disagree": 0}, "on_each_pair's_order": {"agree": 1, "disagree": 0}}, "HSE06-D3(BJ) against r²SCAN+rVV10": {"on_each_member's_sign": {"agree": 2, "disagree": 0}, "on_each_pair's_order": {"agree": 1, "disagree": 0}, "mean_difference": -0.03, "mean_absolute_difference_as_percent_of_the_mean_size": 2.8, "mean_absolute_difference_in_changes_between_members_as_percent_of_their_mean_size": 10.0}, "rev-vdW-DF2 against r²SCAN+rVV10": {"on_each_member's_sign": {"agree": 2, "disagree": 0}, "on_each_pair's_order": {"agree": 1, "disagree": 0}, "mean_difference": -0.15, "mean_absolute_difference_as_percent_of_the_mean_size": 10.5, "mean_absolute_difference_in_changes_between_members_as_percent_of_their_mean_size": 5.0}, "RPBE against r²SCAN+rVV10": {"on_each_member's_sign": {"agree": 2, "disagree": 0}, "on_each_pair's_order": {"agree": 1, "disagree": 0}, "mean_difference": -0.545, "mean_absolute_difference_as_percent_of_the_mean_size": 38.1, "mean_absolute_difference_in_changes_between_members_as_percent_of_their_mean_size": 13.8}}}, {"quantity": "the saddle's energy from the gas, in eV", "methods_and_checks": [{"for": ["Si", "Ti"], "about": "Plane-wave PAW DFT on slabs in VASP 6.6.1, with no zero-point terms. A learned potential proposed the structures, r²SCAN+rVV10 converged them, and any other method is a single point on those. This sort of step missed our check against measurements. Against 4 measured apparent activation energies, of silanes with silica's OH and of water with Al–CH₃, with zero-point terms added, r²SCAN+rVV10 was off by 0.27 eV on average (31% of their mean size), and too low in 2. On the same structures the error was 0.26 eV (30%) in HSE06-D3(BJ), 0.28 eV (33%) in rev-vdW-DF2, 0.48 eV (56%) in RPBE. Of 5 differences over 0.3 eV between those cases, r²SCAN+rVV10 had the right sign in 3, and was off by 0.45 eV (55%) on average. One reference was measured in supercritical CO₂, and one is our slope through two measured rates. No barrier of a metal precursor, or on a nitride, was checked. As a rough test of energies, one molecule's ligand exchanges in r²SCAN+rVV10 released this share of a whole cycle's measured heat, which includes the film's condensation: 72% for Al₂O₃. These checks, and any counts of repeated searches, are from calculations in our DFT code, another code. On our DFT code's structures for 81 cases, VASP's barriers and energies differed from that code's by a mean 0.016 eV in r²SCAN+rVV10 (1.4% of their mean size), by 0.009 eV or less in HSE06-D3(BJ) and RPBE (under 1%), and by 0.031 eV in rev-vdW-DF2 (3%). In the 38 quickest of 64 cases that were repeated whole, r²SCAN+rVV10's values differed by a median 0.013 eV (1%). But three of those searches ended with another path or site, and had values up to fourfold, or 1.5 eV, apart. RPBE has no dispersion term, so can put a state that dispersion binds, as it does a large adsorbed molecule, far too high. The methods' agreement is therefore also counted without it."}, {"for": ["Zr"], "about": "Plane-wave PAW DFT on slabs in VASP 6.6.1, with no zero-point terms. A learned potential proposed the structures, r²SCAN+rVV10 converged them, and any other method is a single point on those. This sort of step missed our check against measurements. Against 4 measured apparent activation energies, of silanes with silica's OH and of water with Al–CH₃, with zero-point terms added, r²SCAN+rVV10 was off by 0.27 eV on average (31% of their mean size), and too low in 2. On the same structures the error was 0.26 eV (30%) in HSE06-D3(BJ), 0.28 eV (33%) in rev-vdW-DF2, 0.48 eV (56%) in RPBE. Of 5 differences over 0.3 eV between those cases, r²SCAN+rVV10 had the right sign in 3, and was off by 0.45 eV (55%) on average. One reference was measured in supercritical CO₂, and one is our slope through two measured rates. No barrier of a metal precursor, or on a nitride, was checked. As a rough test of energies, one molecule's ligand exchanges in r²SCAN+rVV10 released this share of a whole cycle's measured heat, which includes the film's condensation: 72% for Al₂O₃. These checks, and any counts of repeated searches, are from calculations in our DFT code, another code. On our DFT code's structures for 81 cases, VASP's barriers and energies differed from that code's by a mean 0.016 eV in r²SCAN+rVV10 (1.4% of their mean size), by 0.009 eV or less in HSE06-D3(BJ) and RPBE (under 1%), and by 0.031 eV in rev-vdW-DF2 (3%). In the 38 quickest of 64 cases that were repeated whole, r²SCAN+rVV10's values differed by a median 0.013 eV (1%). But three of those searches ended with another path or site, and had values up to fourfold, or 1.5 eV, apart. RPBE has no dispersion term, so can put a state that dispersion binds, as it does a large adsorbed molecule, far too high. The methods' agreement is therefore also counted without it. A value “on a cluster” is a hybrid's on the slab, corrected to the named method on a cluster that is cut from it, and so isn't independent of that hybrid's."}], "members": [{"member": "Si", "note": "Its own record lists a doubt. A ligand on its prepared surface had gained or lost an atom.", "r²SCAN+rVV10": -0.47, "HSE06-D3(BJ)": -0.47, "rev-vdW-DF2": -0.4, "RPBE": 0.47}, {"member": "Ti", "note": "Its own record lists a doubt. A ligand on its prepared surface had gained or lost an atom.", "r²SCAN+rVV10": -1.19, "HSE06-D3(BJ)": -1.21, "rev-vdW-DF2": -1.04, "RPBE": -0.26}, {"member": "Zr", "note": "Its own record lists a doubt. A ligand on its prepared surface had gained or lost an atom. Its largest rise ends at a product far above its lowest. In such a lowest product the bridging O usually keeps an H, and the graft can gain a further bond to the surface, which the value includes.", "r²SCAN+rVV10": -1.33, "HSE06-D3(BJ)": -1.39, "rev-vdW-DF2": -1.18, "RPBE": -0.12, "ωB97M-V on a cluster": -1.35}], "agreement": {"margin": 0.03, "all methods but RPBE and ωB97M-V on a cluster": {"on_each_member's_sign": {"agree": 3, "disagree": 0}, "on_each_pair's_order": {"agree": 3, "disagree": 0}}, "all methods": {"on_each_member's_sign": {"agree": 2, "disagree": 1}, "on_each_pair's_order": {"agree": 2, "disagree": 1}}, "HSE06-D3(BJ) against r²SCAN+rVV10": {"on_each_member's_sign": {"agree": 3, "disagree": 0}, "on_each_pair's_order": {"agree": 3, "disagree": 0}, "mean_difference": -0.0267, "mean_absolute_difference_as_percent_of_the_mean_size": 2.7, "mean_absolute_difference_in_changes_between_members_as_percent_of_their_mean_size": 7.0}, "rev-vdW-DF2 against r²SCAN+rVV10": {"on_each_member's_sign": {"agree": 3, "disagree": 0}, "on_each_pair's_order": {"agree": 3, "disagree": 0}, "mean_difference": 0.123, "mean_absolute_difference_as_percent_of_the_mean_size": 12.4, "mean_absolute_difference_in_changes_between_members_as_percent_of_their_mean_size": 9.3}, "RPBE against r²SCAN+rVV10": {"on_each_member's_sign": {"agree": 2, "disagree": 1}, "on_each_pair's_order": {"agree": 2, "disagree": 1}, "mean_difference": 1.03, "mean_absolute_difference_as_percent_of_the_mean_size": 103.0, "mean_absolute_difference_in_changes_between_members_as_percent_of_their_mean_size": 32.6}}}, {"quantity": "the adsorption energy, in eV", "methods_and_checks": [{"for": ["Si", "Ti"], "about": "Plane-wave PAW DFT on slabs in VASP 6.6.1, with no zero-point terms. A learned potential proposed the structures, r²SCAN+rVV10 converged them, and any other method is a single point on those. This sort of step missed our check against measurements. Against 4 measured apparent activation energies, of silanes with silica's OH and of water with Al–CH₃, with zero-point terms added, r²SCAN+rVV10 was off by 0.27 eV on average (31% of their mean size), and too low in 2. On the same structures the error was 0.26 eV (30%) in HSE06-D3(BJ), 0.28 eV (33%) in rev-vdW-DF2, 0.48 eV (56%) in RPBE. Of 5 differences over 0.3 eV between those cases, r²SCAN+rVV10 had the right sign in 3, and was off by 0.45 eV (55%) on average. One reference was measured in supercritical CO₂, and one is our slope through two measured rates. No barrier of a metal precursor, or on a nitride, was checked. As a rough test of energies, one molecule's ligand exchanges in r²SCAN+rVV10 released this share of a whole cycle's measured heat, which includes the film's condensation: 72% for Al₂O₃. These checks, and any counts of repeated searches, are from calculations in our DFT code, another code. On our DFT code's structures for 81 cases, VASP's barriers and energies differed from that code's by a mean 0.016 eV in r²SCAN+rVV10 (1.4% of their mean size), by 0.009 eV or less in HSE06-D3(BJ) and RPBE (under 1%), and by 0.031 eV in rev-vdW-DF2 (3%). In the 38 quickest of 64 cases that were repeated whole, r²SCAN+rVV10's values differed by a median 0.013 eV (1%). But three of those searches ended with another path or site, and had values up to fourfold, or 1.5 eV, apart. RPBE has no dispersion term, so can put a state that dispersion binds, as it does a large adsorbed molecule, far too high. The methods' agreement is therefore also counted without it."}, {"for": ["Zr"], "about": "Plane-wave PAW DFT on slabs in VASP 6.6.1, with no zero-point terms. A learned potential proposed the structures, r²SCAN+rVV10 converged them, and any other method is a single point on those. This sort of step missed our check against measurements. Against 4 measured apparent activation energies, of silanes with silica's OH and of water with Al–CH₃, with zero-point terms added, r²SCAN+rVV10 was off by 0.27 eV on average (31% of their mean size), and too low in 2. On the same structures the error was 0.26 eV (30%) in HSE06-D3(BJ), 0.28 eV (33%) in rev-vdW-DF2, 0.48 eV (56%) in RPBE. Of 5 differences over 0.3 eV between those cases, r²SCAN+rVV10 had the right sign in 3, and was off by 0.45 eV (55%) on average. One reference was measured in supercritical CO₂, and one is our slope through two measured rates. No barrier of a metal precursor, or on a nitride, was checked. As a rough test of energies, one molecule's ligand exchanges in r²SCAN+rVV10 released this share of a whole cycle's measured heat, which includes the film's condensation: 72% for Al₂O₃. These checks, and any counts of repeated searches, are from calculations in our DFT code, another code. On our DFT code's structures for 81 cases, VASP's barriers and energies differed from that code's by a mean 0.016 eV in r²SCAN+rVV10 (1.4% of their mean size), by 0.009 eV or less in HSE06-D3(BJ) and RPBE (under 1%), and by 0.031 eV in rev-vdW-DF2 (3%). In the 38 quickest of 64 cases that were repeated whole, r²SCAN+rVV10's values differed by a median 0.013 eV (1%). But three of those searches ended with another path or site, and had values up to fourfold, or 1.5 eV, apart. RPBE has no dispersion term, so can put a state that dispersion binds, as it does a large adsorbed molecule, far too high. The methods' agreement is therefore also counted without it. A value “on a cluster” is a hybrid's on the slab, corrected to the named method on a cluster that is cut from it, and so isn't independent of that hybrid's."}], "members": [{"member": "Si", "note": "Its own record lists a doubt. A ligand on its prepared surface had gained or lost an atom.", "r²SCAN+rVV10": -1.13, "HSE06-D3(BJ)": -1.13, "rev-vdW-DF2": -1.01, "RPBE": 0.05}, {"member": "Ti", "note": "Its own record lists a doubt. A ligand on its prepared surface had gained or lost an atom.", "r²SCAN+rVV10": -2.04, "HSE06-D3(BJ)": -2.07, "rev-vdW-DF2": -1.78, "RPBE": -0.8}, {"member": "Zr", "note": "Its own record lists a doubt. A ligand on its prepared surface had gained or lost an atom. In its adsorbed state a bond of the surface's own has already changed. Its largest rise ends at a product far above its lowest. In such a lowest product the bridging O usually keeps an H, and the graft can gain a further bond to the surface, which the value includes.", "r²SCAN+rVV10": -2.55, "HSE06-D3(BJ)": -2.61, "rev-vdW-DF2": -2.26, "RPBE": -1.22, "ωB97M-V on a cluster": -2.75}], "agreement": {"margin": 0.03, "all methods but RPBE and ωB97M-V on a cluster": {"on_each_member's_sign": {"agree": 3, "disagree": 0}, "on_each_pair's_order": {"agree": 3, "disagree": 0}}, "all methods": {"on_each_member's_sign": {"agree": 2, "disagree": 1}, "on_each_pair's_order": {"agree": 3, "disagree": 0}}, "HSE06-D3(BJ) against r²SCAN+rVV10": {"on_each_member's_sign": {"agree": 3, "disagree": 0}, "on_each_pair's_order": {"agree": 3, "disagree": 0}, "mean_difference": -0.03, "mean_absolute_difference_as_percent_of_the_mean_size": 1.6, "mean_absolute_difference_in_changes_between_members_as_percent_of_their_mean_size": 4.2}, "rev-vdW-DF2 against r²SCAN+rVV10": {"on_each_member's_sign": {"agree": 3, "disagree": 0}, "on_each_pair's_order": {"agree": 3, "disagree": 0}, "mean_difference": 0.223, "mean_absolute_difference_as_percent_of_the_mean_size": 11.7, "mean_absolute_difference_in_changes_between_members_as_percent_of_their_mean_size": 12.0}, "RPBE against r²SCAN+rVV10": {"on_each_member's_sign": {"agree": 2, "disagree": 1}, "on_each_pair's_order": {"agree": 3, "disagree": 0}, "mean_difference": 1.25, "mean_absolute_difference_as_percent_of_the_mean_size": 65.6, "mean_absolute_difference_in_changes_between_members_as_percent_of_their_mean_size": 10.6}}}, {"quantity": "the reaction energy, in eV", "methods_and_checks": [{"for": ["Si", "Ti"], "about": "Plane-wave PAW DFT on slabs in VASP 6.6.1, with no zero-point terms. A learned potential proposed the structures, r²SCAN+rVV10 converged them, and any other method is a single point on those. This sort of step missed our check against measurements. Against 4 measured apparent activation energies, of silanes with silica's OH and of water with Al–CH₃, with zero-point terms added, r²SCAN+rVV10 was off by 0.27 eV on average (31% of their mean size), and too low in 2. On the same structures the error was 0.26 eV (30%) in HSE06-D3(BJ), 0.28 eV (33%) in rev-vdW-DF2, 0.48 eV (56%) in RPBE. Of 5 differences over 0.3 eV between those cases, r²SCAN+rVV10 had the right sign in 3, and was off by 0.45 eV (55%) on average. One reference was measured in supercritical CO₂, and one is our slope through two measured rates. No barrier of a metal precursor, or on a nitride, was checked. As a rough test of energies, one molecule's ligand exchanges in r²SCAN+rVV10 released this share of a whole cycle's measured heat, which includes the film's condensation: 72% for Al₂O₃. These checks, and any counts of repeated searches, are from calculations in our DFT code, another code. On our DFT code's structures for 81 cases, VASP's barriers and energies differed from that code's by a mean 0.016 eV in r²SCAN+rVV10 (1.4% of their mean size), by 0.009 eV or less in HSE06-D3(BJ) and RPBE (under 1%), and by 0.031 eV in rev-vdW-DF2 (3%). In the 38 quickest of 64 cases that were repeated whole, r²SCAN+rVV10's values differed by a median 0.013 eV (1%). But three of those searches ended with another path or site, and had values up to fourfold, or 1.5 eV, apart. RPBE has no dispersion term, so can put a state that dispersion binds, as it does a large adsorbed molecule, far too high. The methods' agreement is therefore also counted without it."}, {"for": ["Zr"], "about": "Plane-wave PAW DFT on slabs in VASP 6.6.1, with no zero-point terms. A learned potential proposed the structures, r²SCAN+rVV10 converged them, and any other method is a single point on those. This sort of step missed our check against measurements. Against 4 measured apparent activation energies, of silanes with silica's OH and of water with Al–CH₃, with zero-point terms added, r²SCAN+rVV10 was off by 0.27 eV on average (31% of their mean size), and too low in 2. On the same structures the error was 0.26 eV (30%) in HSE06-D3(BJ), 0.28 eV (33%) in rev-vdW-DF2, 0.48 eV (56%) in RPBE. Of 5 differences over 0.3 eV between those cases, r²SCAN+rVV10 had the right sign in 3, and was off by 0.45 eV (55%) on average. One reference was measured in supercritical CO₂, and one is our slope through two measured rates. No barrier of a metal precursor, or on a nitride, was checked. As a rough test of energies, one molecule's ligand exchanges in r²SCAN+rVV10 released this share of a whole cycle's measured heat, which includes the film's condensation: 72% for Al₂O₃. These checks, and any counts of repeated searches, are from calculations in our DFT code, another code. On our DFT code's structures for 81 cases, VASP's barriers and energies differed from that code's by a mean 0.016 eV in r²SCAN+rVV10 (1.4% of their mean size), by 0.009 eV or less in HSE06-D3(BJ) and RPBE (under 1%), and by 0.031 eV in rev-vdW-DF2 (3%). In the 38 quickest of 64 cases that were repeated whole, r²SCAN+rVV10's values differed by a median 0.013 eV (1%). But three of those searches ended with another path or site, and had values up to fourfold, or 1.5 eV, apart. RPBE has no dispersion term, so can put a state that dispersion binds, as it does a large adsorbed molecule, far too high. The methods' agreement is therefore also counted without it. A value “on a cluster” is a hybrid's on the slab, corrected to the named method on a cluster that is cut from it, and so isn't independent of that hybrid's."}], "members": [{"member": "Si", "note": "Its own record lists a doubt. A ligand on its prepared surface had gained or lost an atom.", "r²SCAN+rVV10": -1.1, "HSE06-D3(BJ)": -1.09, "rev-vdW-DF2": -0.98, "RPBE": -0.5}, {"member": "Ti", "note": "Its own record lists a doubt. A ligand on its prepared surface had gained or lost an atom.", "r²SCAN+rVV10": -1.17, "HSE06-D3(BJ)": -1.23, "rev-vdW-DF2": -1.07, "RPBE": -0.7}, {"member": "Zr", "note": "Its own record lists a doubt. A ligand on its prepared surface had gained or lost an atom. Its largest rise ends at a product far above its lowest. In such a lowest product the bridging O usually keeps an H, and the graft can gain a further bond to the surface, which the value includes.", "r²SCAN+rVV10": -1.41, "HSE06-D3(BJ)": -1.51, "rev-vdW-DF2": -1.25, "RPBE": -0.6}], "agreement": {"margin": 0.03, "all methods but RPBE": {"on_each_member's_sign": {"agree": 3, "disagree": 0}, "on_each_pair's_order": {"agree": 3, "disagree": 0}}, "all methods": {"on_each_member's_sign": {"agree": 3, "disagree": 0}, "on_each_pair's_order": {"agree": 2, "disagree": 1}}, "HSE06-D3(BJ) against r²SCAN+rVV10": {"on_each_member's_sign": {"agree": 3, "disagree": 0}, "on_each_pair's_order": {"agree": 3, "disagree": 0}, "mean_difference": -0.05, "mean_absolute_difference_as_percent_of_the_mean_size": 4.6, "mean_absolute_difference_in_changes_between_members_as_percent_of_their_mean_size": 35.5}, "rev-vdW-DF2 against r²SCAN+rVV10": {"on_each_member's_sign": {"agree": 3, "disagree": 0}, "on_each_pair's_order": {"agree": 3, "disagree": 0}, "mean_difference": 0.127, "mean_absolute_difference_as_percent_of_the_mean_size": 10.3, "mean_absolute_difference_in_changes_between_members_as_percent_of_their_mean_size": 19.4}, "RPBE against r²SCAN+rVV10": {"on_each_member's_sign": {"agree": 3, "disagree": 0}, "on_each_pair's_order": {"agree": 2, "disagree": 1}, "mean_difference": 0.627, "mean_absolute_difference_as_percent_of_the_mean_size": 51.1, "mean_absolute_difference_in_changes_between_members_as_percent_of_their_mean_size": 109.7}}}]}